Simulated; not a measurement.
{"formula": "NbNiRhIn", "space_group": "F-43m", "property": "magnetic moments under pressure", "method": {"name": "r²SCAN, from cells of slightly less and more volume with the shape and atoms relaxed, at 0 K", "program": "dft", "known_error": "In our tests of r²SCAN on three strongly magnetic metals, the net moment's fall with pressure was within 12% of the measured one in two of them, but three times too small in YFe₂, and in 29 crystals whose d ln m/d ln V was 1 or more, another meta-GGA found no magnetic order in half, and typically differed by a factor of two in the rest."}, "notes": ["The remaining notes are on the crystal's structure and ground state.", "r²SCAN can give a metal moments that are too large, or that the real one lacks, and can choose the wrong order."], "caution": "Some of these results are doubtful; see the notes after them.", "structure": {"cell": {"a": 6.282}, "sites": [["Nb", "4a", 0, 0, 0], ["Ni", "4c", 0.25, 0.25, 0.25], ["Rh", "4d", 0.75, 0.75, 0.75], ["In", "4b", 0.5, 0.5, 0.5]], "relaxed_in": "r²SCAN", "starting_structure": "a calculated one from the Open Quantum Materials Database"}, "values": {"log_moment_slope_with_log_volume": 1.35, "hydrostatic_bulk_modulus_GPa": 191}, "ground_state": {"method": "r²SCAN", "program": "dft", "energy_above_hull_meV_per_atom": 96, "magnetic_order": "ferromagnetic"}, "notes_on_the_results": {"notes": ["With 2% less and more volume (steps of 0.02 in ln V), and the shape and atoms relaxed, in the same magnetic order, the pressure changes by +4.00 and −3.64 GPa, which is a bulk modulus of 191 GPa.", "The integral of the spin density's size, which is 0.27 μB per atom, changes by −2.86% when squeezed and by +2.54% when stretched, so d ln m/d ln V is 1.35. The net moment changes by −0.024 and +0.021 μB per formula unit.", "In this method a strain lowers the structure's energy, so it is mechanically unstable, and these results are for it with its symmetry kept."]}, "run_times": {"this_property": ["r²SCAN relaxation in a fixed cell, 3 runs (4 atoms, 15×15×15 k-mesh, spin-polarised, 1 step): 11 to 13 s each on 16 vCPUs (Intel Xeon), summing to 36 s."]}}